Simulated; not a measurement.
{"material": "amorphous Ni₅₇W₄₃", "family": "amorphous metals", "design": {"base": "Ni", "second": "W", "second_percent": 43, "third": null, "third_percent": 0, "fourth": null, "fourth_percent": 0}, "nominal_atomic_percent": {"Ni": 57.0, "W": 43.0}, "method": "The learned potential PET-MAD-S 1.6 cooled 6 melts of about 100 atoms (starting temperature 2300 to 2400 K) at 18 to 56 K/ps, with its pressure corrected to DFT's, to 45% of their starting temperature, and then to 300 K in a few ps. r²SCAN then relaxed each glass's atoms and volume at 0 K. So fast a quench leaves more disorder than a real glass has, and the composition may really crystallise or unmix. VASP then calculated the cells in r²SCAN at one k-point, without spin. A cell counts as relaxed if no force is over 0.15 eV/Å. For the moduli, our DFT code relaxed the atoms of each cell further, to a tolerance of 0.01 eV/Å, in r²SCAN at one k-point, at VASP's volume and with spin treated as in VASP. In the cells that gave moduli, atoms moved by up to 0.27 Å, so some of the moduli are of a slightly different structure from the other values'. Our DFT code then relaxed the atoms again under each of six strains, at ±1%. A cell gives no moduli if an atom then moves by over 0.15 Å. The cells that stay elastic may be stiffer than the others. A standard error from two or three cells can be far too small. One k-point is coarse for a metal, so a finer mesh could move the moduli either way. The moduli are Voigt's averages, an upper bound. Neighbours are counted within the mean of their solid-angle shells, and their means are over the atoms. The mean bond length averages each kind of bond's median. The formation energy is from the elements' crystals and molecules, whose runs had their own cutoff and k-meshes, with no correction.", "check_against_measurements": {"summary": "Against measurements on amorphous metals, this method's mean error, and its root-mean-square error in a change, were: density 3% high and 9% (31 cases); Young's modulus 9% low and 17% (58 cases, and 2 with no value). Over amorphous materials of all sorts, they were 1% high and 2% for 50 bond lengths, and 1% high and 13% for 53 coordination numbers. No formation energy or thermal conductivity was compared. Magnetisations were compared almost only for alloys rich in Fe, Co and Ni. The spins start parallel, so a dilute alloy can keep a moment here and really be no ferromagnet, as Co₄₅Y₅₅ did, with 0.12 T. Moduli for which DFT relaxed the atoms under strain, as here, weren't compared with measurements. In those that were, a learned potential proposed how the atoms shift, which relaxes them less fully, and so gives stiffer values. So this record's method is probably further below measured moduli, on average, than that comparison shows.", "properties": {"density": {"bar": "missed, with an error in a change of 9%, against a bar of 5.5% and 80% for predicting no change", "least_change_taken_as_resolved": "10%"}, "Young's modulus": {"bar": "unchecked", "least_change_taken_as_resolved": "22%"}}}, "density_g_per_cm3": {"mean": 14.479, "standard_error": 0.006, "cells": 5}, "youngs_modulus_gpa": {"mean": 158.079, "standard_error": 3.221, "cells": 3}, "mean_coordination": {"mean": 12.308, "standard_error": 0.046, "cells": 5}, "mean_bond_length_angstrom": {"mean": 2.629, "standard_error": 0.002, "cells": 5}, "formation_energy_ev_per_atom": {"mean": 0.184, "standard_error": 0.002, "cells": 5}, "reuss_lower_bound_on_youngs_modulus_gpa": 145.5, "neighbours": {"Ni": {"Ni": {"number": 5.677, "median_distance_angstrom": 2.481}, "W": {"number": 5.912, "median_distance_angstrom": 2.627}}, "W": {"Ni": {"number": 7.837, "median_distance_angstrom": 2.627}, "W": {"number": 5.423, "median_distance_angstrom": 2.84}}}, "notes_on_the_results": {"remarks": ["2 of the 6 melts showed Bragg peaks at first, and ended amorphous only when cooled again, faster.", "Cell 2 gave no elastic constants. An atom moved by over 0.15 Å under a strain of 1%, which doesn't count as elastic.", "Cell 4 gave no elastic constants. An atom moved by over 0.15 Å under a strain of 1%, which doesn't count as elastic.", "Cell 6 gave no relaxation. The relaxation stalled."]}, "run_times": ["tight r²SCAN relaxation in our DFT code, 5 runs (100 atoms): 60 to 97 s each on 16 vCPUs (AMD EPYC, Intel Xeon).", "r²SCAN relaxations in our DFT code at a strain of each sign, 29 runs (100 atoms): 58 to 234 s each on 16 vCPUs (AMD EPYC, Intel Xeon)."]}